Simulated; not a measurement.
{"material": "amorphous SiO₂/largely crystalline HfO₂ with an oxide layer of 75% B and 25% Li", "family": "dipole layers between amorphous silica and largely crystalline hafnia", "design": {"dopant": "Li", "codopant": "B", "share": 75}, "added_cations_1e14_per_cm2": {"B": 5.44, "Li": 1.81}, "method": "Learned potentials made this structure. NEP89 quenched the two films, and PET-MAD relaxed them, and then, with every mass set to 25 u, melted the middle of the stack at 5000 K, held it at 3200 K for 4.5 ps, cooled it to 1400 K in 9 ps and then to 100 K, and relaxed it. r²SCAN at 500 eV (PAW, Γ point, dipole correction) then relaxed it for up to 12 steps, towards 0.12 eV/Å. Atoms tagged 0 stayed where the potentials put them, and those tagged 2 moved as one body. The undoped stacks' and crystalline oxides' values were calculated beforehand in the DFT code, with the same PAW files. A threshold shift is the vacuum step of a blank, which is the same stack with a layer of HfO₂, less this stack's.", "check_against_measurements": "This method missed its check: for six elements, differences between mean shifts were 0.32 V off, where 0.25 was allowed and predicting no change gives 0.44. That supports a large change's direction, and not its size. The other quantities are unchecked. No measured shift was compared for B. No measured shift was compared for Li.", "limits": "There is no silicon channel, gate metal or fixed charge, and the layer was put at the interface by hand. The potentials have no explicit long-range electrostatics. PET-MAD's energies favour large dipoles more than r²SCAN's do, so it probably exaggerates differences between layers. The slab's free faces can set its gap. The melt's height is fixed by an assumed volume for each oxide, which the added thickness mostly repeats.", "note": "This is one small glass. Its step scatters from glass to glass by 0.6 to 1.2 V, depending on the layer, so only the mean of many is a prediction. A state's shares are as the DFT code divides it among the atoms, and another division would give other shares.", "zero_of_the_shifts": "The blank only adds HfO₂ to HfO₂, which should shift nothing, yet its vacuum step lies 0.26 ± 0.05 V from that of the stack with no layer, for an unknown cause. So the zero of these shifts is unsure by about that much, and those from the blank were mostly more negative than the measured ones.", "threshold_shift_of_all_cells_V": {"mean": -0.619, "standard_error": 0.096, "cells": 128, "mean_from_the_stack_with_no_layer": -0.355}, "r2SCAN": {"vacuum_step_hafnia_less_silica_eV": -1.554, "slab_gap_eV": 4.302, "highest_filled_state_shares": {"Si": 0.0, "O": 0.94, "Hf": 0.05, "B": 0.0, "Li": 0.0}, "lowest_empty_state_shares": {"Si": 0.0, "O": 0.4, "Hf": 0.6, "B": 0.0, "Li": 0.0}, "threshold_shift_V": -0.378, "largest_force_left_eV_per_angstrom": 0.103, "dopants": {"B": {"effective_coordination_number": 2.96, "oxygen_bond_angstrom": 1.374, "share_of_its_oxygens_on_Si": 0.24, "share_of_its_oxygens_on_Hf": 0.71}, "Li": {"effective_coordination_number": 2.34, "oxygen_bond_angstrom": 1.953, "share_of_its_oxygens_on_Si": 0.0, "share_of_its_oxygens_on_Hf": 1.0}}, "Si_O_Si_bridges": 44, "oxygens_on_one_Si": 8, "O_O_bonds": 0}, "structure_from_the_learned_potentials": {"cell_angstrom": [10.5, 10.5, 28.0], "elements": "Si O O O O Si Si O O O Si O Si O O Si Si O Si Si O O O O O O O Si O O Si O O O O O O O Si O Si Si O O Si O Si O O O O Si O O O O Si O O O Si O O Si O O Si O O Si Si Si O Hf Hf O O O O O O O O Hf O Hf O O O O O Hf O Hf O Hf O O O O O Hf Hf O O Hf Hf O O O O O Hf Hf O O O O Hf Hf O O O O Hf Hf O O O O Hf Hf O O Hf Hf O Hf Hf O O O Hf O O B B O B Li O O Li O O B O O B O B O", "tags": "000001011011011100101010101100101100001101100101011011011110000110100100221222121111112221212121122121112212111222111122122112111222222112212211111111111111111111", "positions_angstrom": [[2.89, 8.423, 5.648], [7.888, 6.806, 5.996], [8.286, 2.009, 6.975], [9.665, 8.575, 5.5], [4.387, 8.602, 5.073], [9.037, 2.804, 11.285], [6.776, 9.222, 8.53], [4.165, 3.49, 9.519], [3.661, 3.556, 15.101], [8.072, 8.752, 7.666], [0.232, 9.321, 12.058], [0.189, 5.431, 10.521], [1.938, 3.24, 6.715], [7.286, 0.069, 9.298], [7.021, 4.288, 17.233], [9.218, 5.325, 9.775], [1.843, 8.073, 8.189], [3.144, 2.26, 6.236], [8.333, 7.124, 12.004], [1.388, 6.0, 6.19], [5.941, 2.015, 10.413], [4.971, 0.527, 5.483], [1.633, 8.501, 12.172], [1.742, 9.541, 5.291], [8.338, 6.445, 10.542], [8.966, 5.626, 8.185], [1.459, 5.047, 13.068], [3.139, 2.695, 16.379], [0.643, 9.047, 7.648], [0.4, 2.81, 6.411], [0.551, 1.103, 9.935], [2.182, 4.626, 5.952], [4.242, 8.326, 11.529], [8.141, 1.456, 11.458], [7.006, 9.18, 5.238], [5.868, 2.868, 5.927], [1.496, 6.551, 7.722], [10.315, 5.756, 5.892], [2.728, 7.868, 11.155], [6.17, 8.275, 9.697], [8.16, 8.385, 6.072], [6.895, 0.764, 10.71], [10.496, 2.227, 10.962], [10.125, 0.452, 6.02], [8.85, 5.644, 6.561], [2.158, 1.432, 9.802], [0.329, 9.528, 6.11], [2.258, 8.366, 9.69], [4.987, 1.571, 7.987], [8.65, 3.82, 10.074], [2.63, 6.276, 11.121], [9.874, 1.693, 6.992], [0.246, 10.181, 10.668], [6.142, 10.146, 11.602], [2.157, 7.042, 5.213], [6.816, 7.708, 12.199], [5.818, 8.584, 11.261], [2.136, 3.739, 10.982], [9.446, 8.313, 12.089], [5.635, 9.435, 7.403], [4.702, 1.822, 6.394], [6.578, 3.609, 8.289], [3.113, 8.473, 7.265], [1.524, 5.137, 11.459], [0.107, 10.263, 13.383], [1.97, 3.516, 8.3], [2.634, 3.006, 9.667], [10.328, 1.296, 8.477], [8.047, 4.34, 6.097], [5.467, 2.701, 9.049], [7.188, 3.207, 6.819], [5.518, 9.542, 5.79], [3.394, 2.179, 21.1], [10.393, 0.709, 22.493], [3.886, 10.004, 15.451], [6.889, 2.179, 21.104], [5.138, 4.666, 22.869], [5.144, 7.108, 22.92], [7.107, 9.829, 16.715], [5.145, 9.916, 22.866], [2.242, 10.397, 14.445], [9.004, 3.667, 12.634], [8.624, 8.588, 19.324], [3.644, 0.023, 18.816], [8.299, 0.773, 18.899], [10.228, 4.324, 18.598], [10.39, 4.707, 20.912], [10.388, 7.43, 21.107], [10.398, 9.958, 20.908], [3.395, 6.066, 16.898], [1.646, 9.913, 22.863], [2.991, 5.012, 18.711], [3.39, 4.708, 20.914], [4.692, 7.439, 17.516], [10.391, 2.182, 21.106], [6.78, 5.35, 18.967], [1.409, 8.555, 19.358], [3.391, 7.428, 21.11], [8.639, 4.666, 22.868], [8.891, 5.95, 18.873], [6.895, 7.426, 21.101], [10.446, 0.276, 18.824], [2.593, 5.249, 14.704], [4.754, 8.091, 15.422], [1.645, 1.855, 22.916], [3.394, 0.709, 22.491], [6.964, 2.321, 18.369], [8.637, 7.111, 22.927], [8.623, 6.002, 13.151], [5.562, 0.801, 18.742], [1.077, 5.948, 18.438], [3.397, 9.953, 20.909], [6.892, 5.96, 22.496], [8.64, 3.296, 21.395], [5.642, 3.521, 19.289], [3.534, 9.206, 17.291], [4.822, 6.052, 19.047], [3.569, 3.462, 17.707], [6.89, 0.711, 22.495], [8.641, 8.546, 21.392], [1.856, 0.769, 18.915], [1.639, 4.663, 22.868], [8.645, 9.919, 22.86], [5.156, 8.772, 19.192], [7.726, 5.765, 16.048], [1.64, 8.544, 21.392], [6.201, 6.313, 14.885], [9.82, 4.794, 16.575], [6.68, 6.932, 17.488], [5.139, 1.86, 22.922], [5.14, 3.298, 21.394], [5.144, 8.544, 21.393], [1.635, 7.105, 22.922], [6.892, 9.956, 20.911], [10.386, 5.959, 22.498], [7.027, 9.707, 18.762], [1.516, 3.632, 19.319], [1.642, 3.297, 21.392], [3.388, 5.958, 22.499], [7.892, 4.294, 14.598], [8.639, 1.859, 22.922], [6.892, 4.704, 20.913], [10.343, 7.591, 18.601], [8.502, 3.407, 19.277], [10.298, 1.967, 17.528], [0.912, 0.2, 14.416], [10.345, 5.99, 16.09], [5.672, 0.234, 15.007], [8.481, 4.638, 13.438], [6.512, 3.15, 15.271], [9.409, 7.052, 16.239], [6.88, 1.704, 16.407], [9.04, 9.057, 16.158], [1.518, 2.768, 16.111], [10.278, 9.351, 17.502], [6.576, 0.423, 16.019], [0.253, 0.869, 15.436], [3.981, 6.404, 13.98], [0.514, 1.862, 16.371], [1.03, 6.155, 15.529], [5.017, 6.923, 14.697], [3.613, 1.153, 16.63]]}, "structure_after_r2SCAN": {"cell_angstrom": [10.5, 10.5, 28.0], "elements": "Si O O O O Si Si O O O Si O Si O O Si Si O Si Si O O O O O O O Si O O Si O O O O O O O Si O Si Si O O Si O Si O O O O Si O O O O Si O O O Si O O Si O O Si O O Si Si Si O Hf Hf O O O O O O O O Hf O Hf O O O O O Hf O Hf O Hf O O O O O Hf Hf O O Hf Hf O O O O O Hf Hf O O O O Hf Hf O O O O Hf Hf O O O O Hf Hf O O Hf Hf O Hf Hf O O O Hf O O B B O B Li O O Li O O B O O B O B O", "tags": "000001011011011100101010101100101100001101100101011011011110000110100100221222121111112221212121122121112212111222111122122112111222222112212211111111111111111111", "positions_angstrom": [[2.89, 8.423, 5.648], [7.888, 6.806, 5.996], [8.286, 2.009, 6.975], [9.665, 8.575, 5.5], [4.387, 8.602, 5.073], [8.983, 2.775, 11.323], [6.776, 9.222, 8.53], [4.15, 3.488, 9.536], [3.229, 3.77, 14.914], [8.072, 8.752, 7.666], [0.107, 9.283, 11.96], [0.128, 5.454, 10.381], [1.938, 3.24, 6.715], [7.277, 0.064, 9.302], [6.374, 4.565, 16.905], [9.139, 5.251, 9.749], [1.843, 8.073, 8.189], [3.144, 2.26, 6.236], [8.244, 7.069, 11.946], [1.388, 6.0, 6.19], [5.959, 2.047, 10.404], [4.971, 0.527, 5.483], [1.57, 8.578, 12.173], [1.742, 9.541, 5.291], [8.169, 6.254, 10.562], [8.966, 5.626, 8.185], [1.131, 5.14, 12.939], [2.567, 2.916, 16.124], [0.643, 9.047, 7.648], [0.4, 2.81, 6.411], [0.517, 1.123, 9.952], [2.182, 4.626, 5.952], [4.19, 8.335, 11.523], [8.118, 1.406, 11.485], [7.006, 9.18, 5.238], [5.868, 2.868, 5.927], [1.496, 6.551, 7.722], [10.315, 5.756, 5.892], [2.663, 7.903, 11.161], [6.129, 8.276, 9.673], [8.16, 8.385, 6.072], [6.87, 0.766, 10.705], [10.464, 2.202, 11.043], [10.125, 0.452, 6.02], [8.85, 5.644, 6.561], [2.125, 1.455, 9.839], [0.329, 9.528, 6.11], [2.231, 8.408, 9.687], [4.987, 1.571, 7.987], [8.658, 3.718, 10.033], [2.532, 6.317, 11.084], [9.874, 1.693, 6.992], [0.189, 10.168, 10.596], [6.046, 10.174, 11.563], [2.157, 7.042, 5.213], [6.79, 7.766, 12.143], [5.759, 8.608, 11.224], [2.09, 3.791, 10.964], [9.432, 8.169, 11.866], [5.635, 9.435, 7.403], [4.702, 1.822, 6.394], [6.578, 3.609, 8.289], [3.113, 8.473, 7.265], [1.412, 5.181, 11.368], [-0.318, 10.192, 13.245], [1.97, 3.516, 8.3], [2.613, 3.022, 9.68], [10.328, 1.296, 8.477], [8.047, 4.34, 6.097], [5.454, 2.712, 9.044], [7.188, 3.207, 6.819], [5.518, 9.542, 5.79], [2.696, 2.476, 20.758], [9.695, 1.006, 22.151], [3.325, 10.269, 15.137], [6.191, 2.476, 20.763], [4.44, 4.963, 22.528], [4.446, 7.404, 22.579], [6.463, 10.133, 16.377], [4.447, 10.213, 22.524], [1.743, 10.837, 14.16], [8.801, 3.694, 12.634], [7.942, 8.86, 18.979], [2.984, 0.3, 18.45], [7.636, 1.068, 18.571], [9.562, 4.598, 18.235], [9.692, 5.004, 20.571], [9.69, 7.727, 20.766], [9.701, 10.255, 20.567], [2.785, 6.302, 16.574], [0.948, 10.21, 22.522], [2.303, 5.3, 18.411], [2.693, 5.004, 20.572], [4.066, 7.718, 17.211], [9.693, 2.478, 20.765], [6.098, 5.632, 18.626], [0.678, 8.868, 19.0], [2.694, 7.725, 20.768], [7.941, 4.963, 22.527], [8.212, 6.219, 18.436], [6.198, 7.723, 20.76], [9.782, 0.579, 18.49], [2.163, 5.504, 14.597], [4.206, 8.35, 15.118], [0.948, 2.152, 22.574], [2.696, 1.006, 22.149], [6.295, 2.61, 18.048], [7.94, 7.408, 22.586], [8.48, 6.03, 13.186], [4.912, 1.08, 18.431], [0.409, 6.234, 18.097], [2.7, 10.25, 20.568], [6.194, 6.257, 22.155], [7.942, 3.593, 21.053], [4.968, 3.819, 18.946], [2.885, 9.452, 16.945], [4.141, 6.347, 18.736], [2.862, 3.712, 17.47], [6.193, 1.008, 22.154], [7.943, 8.843, 21.051], [1.199, 1.054, 18.545], [0.941, 4.96, 22.527], [7.948, 10.216, 22.519], [4.493, 9.054, 18.854], [7.209, 5.999, 15.755], [0.943, 8.841, 21.051], [5.824, 6.715, 14.533], [9.27, 5.09, 16.177], [6.029, 7.189, 17.151], [4.441, 2.156, 22.581], [4.443, 3.596, 21.053], [4.447, 8.841, 21.052], [0.937, 7.402, 22.58], [6.194, 10.253, 20.57], [9.689, 6.256, 22.156], [6.37, 10.003, 18.422], [0.817, 3.92, 18.991], [0.944, 3.594, 21.051], [2.691, 6.255, 22.158], [7.283, 4.4, 14.352], [7.942, 2.156, 22.58], [6.195, 5.001, 20.572], [9.639, 7.896, 18.185], [7.836, 3.704, 18.942], [9.672, 2.278, 17.157], [0.387, 0.43, 14.165], [9.821, 6.308, 15.744], [5.062, 0.541, 14.653], [8.164, 4.661, 13.372], [5.735, 3.434, 14.937], [8.886, 7.366, 15.977], [6.213, 2.007, 16.091], [8.43, 9.409, 15.721], [0.967, 2.996, 15.758], [9.574, 9.699, 17.148], [5.948, 0.73, 15.686], [-0.357, 1.14, 15.087], [3.569, 6.552, 13.756], [-0.087, 2.144, 16.015], [0.501, 6.481, 15.191], [4.577, 7.201, 14.403], [3.058, 1.386, 16.402]]}, "run_times": ["melt and quench of 2 cells with the learned potential PET-MAD, 64 runs (162 atoms): 2,270 to 5,914 s each on 4 vCPUs (AMD EPYC, Intel Xeon).", "r²SCAN relaxation, 128 runs (162 atoms): 100 to 643 s each on 16 vCPUs (AMD EPYC, Intel Xeon).", "HSE06 single point, 4 runs (162 atoms): 391 to 588 s each on 16 vCPUs (AMD EPYC)."]}